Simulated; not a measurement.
{"formula": "Ti3CoAu", "space_group": "Cmcm", "property": "magnetic ground state among collinear orders", "method": {"name": "r²SCAN", "program": "dft", "known_error": "On metals of V to Ni other than oxides and halides in our tests, it told rightly whether a magnet has a net moment or is an antiferromagnet in 82 of 96, made strong magnets' net moments 14% too large on average, and gave moments to 13 of 22 that have no magnetic order. Its competing phases and elements may have used any of our builds. Put on one zero, their energies agreed within 0.13 meV per atom in nine of ten, but about one magnetic run in fifty ended in another state."}, "notes": ["The moments are spins alone, and a site's is that within a sphere whose radius is about 0.4 of its atom's shortest bond.", "A label such as Ti1 counts that element's sites, in the structure's order.", "The values with spin–orbit coupling rest on a further run, with no atom moved and the spins started along c. All the others leave it out.", "The polarisation is averaged over about 0.1 eV.", "Moments that are too large can reverse the polarisation's sign, as they do in iron.", "r²SCAN puts the magnetic metals Cr, Fe and Co too low in energy beside many of their compounds, so one that has been made can seem unstable, most of all where that element is among its competing phases.", "In our tests r²SCAN made most magnetic metals' net moments too large, a few by over half. A weak moment can be several times too large, and even a large one may not be real."], "caution": "Some of these results are doubtful; see the notes after them.", "structure": {"cell": {"a": 4.157, "b": 18.216, "c": 4.1}, "sites": [["Ti", "4c", 0, 0.0513, 0.25], ["Ti", "4c", 0, 0.6661, 0.25], ["Ti", "4c", 0, 0.8352, 0.25], ["Co", "4c", 0, 0.2444, 0.25], ["Au", "4c", 0, 0.4433, 0.25]], "relaxed_in": "r²SCAN", "starting_structure": "a calculated one from the Alexandria database"}, "values": {"magnetic_order": "ferrimagnetic", "kind_of_order_is_decided_in_this_method": true, "net_moment_μB_per_formula_unit": 1.32, "magnetisation_T": 0.2, "site_moments_μB": {"Ti1": 0.84, "Ti2": 0.56, "Ti3": 0.52, "Co": -1.4, "Au": 0.06}, "spin_polarisation_at_fermi_level_percent": 25, "with_spin_orbit": {"sizes_of_spin_moments_μB": {"Ti": {"from": 0.51, "to": 0.84}, "Co": 1.4}, "net_spin_moment_μB_per_formula_unit": 1.29}, "without_it_on_the_same_k_points": {"sizes_of_spin_moments_μB": {"Ti": {"from": 0.51, "to": 0.84}, "Co": 1.41}, "net_spin_moment_μB_per_formula_unit": 1.3}, "list_of_orders": [{"order": "the ground state's order (spins opposed in all of the Co–Ti3 pairs at 2.51 Å, all of the Co–Ti2 pairs at 2.60 Å, none of the Ti1–Ti1 pairs at 2.77 Å and none of the Ti1–Ti3 pairs at 2.91 Å)", "energy_meV_per_magnetic_atom": -16.3}, {"order": "spins opposed in all of the Co–Ti3 pairs at 2.51 Å, all of the Co–Ti2 pairs at 2.60 Å, none of the Ti1–Ti1 pairs at 2.77 Å and all of the Ti1–Ti3 pairs at 2.91 Å (0.5 to 0.9 μB on only 2/3 of the Ti)", "energy_meV_per_magnetic_atom": -9.9}, {"order": "spins opposed in none of the Co–Ti3 pairs at 2.51 Å, all of the Co–Ti2 pairs at 2.60 Å, none of the Ti1–Ti1 pairs at 2.77 Å and none of the Ti1–Ti3 pairs at 2.91 Å", "energy_meV_per_magnetic_atom": -7.9}, {"order": "parallel spins (0.8 μB on only 1/3 of the Ti)", "energy_meV_per_magnetic_atom": 0}]}, "ground_state": {"method": "r²SCAN", "program": "dft", "energy_above_hull_meV_per_atom": 92}, "notes_on_the_results": {"notes": ["By their coarse meshes of k-points, the list's energies can be several meV off.", "Spins are parallel out to 2.93 Å, and opposed in all of the Co–Ti1 pairs at 3.52 Å and in none of the Co–Co pairs at 4.10 Å. That leaves out the Ti atoms with smaller moments.", "This is the lowest state found from 21 collinear starts. The list's distances and energies, per magnetic atom, are from rougher runs with fewer k-points, on the structure relaxed from parallel spins. With the two compared states relaxed and with the full k-points, this state lies 17.7 meV per magnetic atom below parallel spins. The list leaves out further states, from −0.8 up. The atoms that count as magnetic here are 1/3 of the Ti and all of the Co."]}}